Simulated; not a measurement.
{"series": "ZrO2 with 2 Ca on cation sites and 2 anion vacancies, in a cell of 32 formula units, as a (001) film", "what_changes": "the strain", "about": "These values are gathered from the members' own records, and the series may have further members that aren't given here. A pair of members is compared in the methods that have both. The methods disagree on it if two put it in opposite orders, each by more than any stated margin, and it's otherwise too close to tell if one is within that margin. Signs are counted likewise. A percentage is null where the mean size is within the margin. Agreement between methods doesn't show that they're right.", "quantities": [{"quantity": "the monoclinic (P2₁/c) phase's energy over that of the polar phase in the film's named orientation, in meV per formula unit"}, {"quantity": "the tetragonal (P4₂/nmc) phase's energy over that of the polar phase in the film's named orientation, in meV per formula unit"}, {"quantity": "the best-oriented polar phase's energy over that of the polar phase in the film's named orientation, in meV per formula unit"}, {"quantity": "the polar phase's gap, in eV", "methods_and_checks": ["DFT, from structures that the learned potential PET-MAD proposed. Each semilocal functional has its own relaxations, and any other method is a single point on those of r²SCAN+rVV10. A film is a bulk cell, strained from its own composition's stress-free polar phase. The gap counts a defect's level. The nearest checks against measurements follow. The HSE06 gap, against a film of Hf0.5Zr0.5O2: 6% too high on 1 value (mark 10%). This met our marks."], "agreement": {"margin": 0.03, "all methods": {"on_each_pair's_order": {"agree": 1, "disagree": 0}}, "r²SCAN against r²SCAN+rVV10": {"on_each_pair's_order": {"agree": 1, "disagree": 0}, "mean_difference": 0.02, "mean_absolute_difference_as_percent_of_the_mean_size": 0.5}, "PBEsol against r²SCAN+rVV10": {"on_each_pair's_order": {"agree": 1, "disagree": 0}, "mean_difference": -0.48, "mean_absolute_difference_as_percent_of_the_mean_size": 11.5}, "HSE06 against r²SCAN+rVV10": {"on_each_pair's_order": {"agree": 1, "disagree": 0}, "mean_difference": 1.12, "mean_absolute_difference_as_percent_of_the_mean_size": 26.9}}}, {"quantity": "the barrier to uniform reversal across the cation planes, in meV per formula unit"}, {"quantity": "the barrier on the lowest free path found, in meV per formula unit"}, {"quantity": "the polarisation that reverses across the cation planes, in μC/cm²", "methods_and_checks": ["DFT, from structures that the learned potential PET-MAD proposed. Each semilocal functional has its own relaxations, and any other method is a single point on those of r²SCAN+rVV10. A film is a bulk cell, strained from its own composition's stress-free polar phase. The nearest checks against measurements follow, for r²SCAN+rVV10. The polarisation by the tetragonal route, against spontaneous ones inferred from Y-doped HfO2 films: 12% off on 3 values (mark 20%). This met our marks. That polarisation, against √3 times the remanent one of (111) HfO2 films with Ce, Y or Zr: 2.1 times as large on 5 values (mark 20%); the changes are 46% off; 2 of 2 go the right way. This missed our marks. A remanent value counts only the part of a film that is polar and switches."], "agreement": {"margin": 0.3, "all methods": {"on_each_pair's_order": {"agree": 1, "disagree": 0}}, "r²SCAN against r²SCAN+rVV10": {"on_each_pair's_order": {"agree": 1, "disagree": 0}, "mean_difference": -0.1, "mean_absolute_difference_as_percent_of_the_mean_size": 1.3}, "PBEsol against r²SCAN+rVV10": {"on_each_pair's_order": {"agree": 1, "disagree": 0}, "mean_difference": -0.25, "mean_absolute_difference_as_percent_of_the_mean_size": 0.3}}}]}